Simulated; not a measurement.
{"material": "AlN/In₀.₂₅Al₀.₆₂₅Ga₀.₁₂₅N on GaN(0001)", "family": "junctions of wurtzite nitrides and oxides", "design": {"substrate": "GaN", "face": "0001", "first": "AlN", "second": "In0.25Al0.625Ga0.125N"}, "junction": "AlN/In₀.₂₅Al₀.₆₂₅Ga₀.₁₂₅N on GaN(0001)", "substrate": "GaN", "face": "0001", "method": "VASP 6.6.1, with our DFT code for larger cells. Each layer is strained to the substrate's lattice and relaxed in r²SCAN+rVV10. Its band edges are HSE06's, plus the shift that spin–orbit coupling gives the valence edge in r²SCAN. A superlattice of the two, relaxed in r²SCAN, lines them up. An alloy's conduction edge is the centre of its lowest unfolded valley. For the second layer, our DFT code then relaxed the small cell and several random ones of 256 atoms in r²SCAN+rVV10, under the same strain, and calculated their levels in HSE06. The random cells' mean edges take the place of the small cell's. They are lined up with that cell by the mean potential at their atoms. The two programs' energies are matched at the small cell's highest filled and lowest empty levels, and our DFT code's unfolded weights are scaled to match VASP's in the small cell. The superlattice, the spin–orbit shift and the structures that are shown are the small cell's.", "check_against_measurements": {"summary": "Against ten measured wurtzite junctions, all with GaN or ZnO as one side, changes in the barrier for holes were worse than predicting none. That comes from ScAlN on GaN, which missed a second-hand value (Jin et al., 2020, as quoted by Lonergan et al., 2026) by 0.79 eV. Our DFT code gives the same barrier within 0.01, and the cause is unchecked. Scandium was left out of these rules after that was seen. The other nine missed by 0.07 on average, where their measured barriers average only 0.11 and none is over 0.25, so they miss the bar too. Of four barriers for electrons, two came out at about half the measured value, and one at over twice it. Larger barriers are unchecked, and the gaps weren't scored.", "properties": {"barrier for electrons": {"bar": "missed, with only four measured junctions against the six needed, which were 0.18 eV off on barriers that average 0.33", "least_change_taken_as_resolved": "0.35 eV"}, "barrier for holes": {"bar": "missed, with an error in a change of 0.25 eV, or 0.09 without one junction with scandium, where predicting no change has 0.17 and the bar is half of that", "least_change_taken_as_resolved": "0.35 eV"}}, "failed": {"barrier for holes, counting one junction with scandium, which was then left out of the family": "an error in a change of 0.25 eV, against a bar of 0.09 and 0.17 for predicting no change"}}, "limits": "The atoms are at rest and the interfaces abrupt. Each layer is taken as coherent and uniform, whether or not it could be grown so. This method's gaps are mostly too small, by up to about 0.3 eV in cubic III–V compounds, 0.5 in cubic II–VI ones and 0.9 in ZnO, so it can close a narrow gap that is really open. On this polar face the layers' polarisation gives them fields. The barriers are the steps at the interfaces, without those. In the second layer, the small cell lines indium up in a chain, which tends to lift and split its top valence levels. That is why the edges are from larger cells. The splitting and the structures that are shown, the superlattice's too, have the chain, and aren't the random alloy's. The random cells' standard errors are only from the scatter between them, and their edges aren't known to have converged with their size. In the second layer, the highest level of some random cells is a tail state with little of Γ's weight, and their band itself lies lower. The line-up is the mean over two cuts of the alloy's cell, of which the first is shown. The check against measurements was made without the larger cells, so it doesn't test that step.", "definition": "A barrier is the step in energy that a carrier meets in passing from the first layer into the second, as the mean of the superlattice's two interfaces. For electrons it is the second layer's conduction edge less the first's, and for holes the first layer's valence edge less the second's.", "barriers_eV": {"HSE06": {"electrons": -1.456, "holes": -0.24}, "HSE06 with spin–orbit coupling": {"electrons": -1.456, "holes": -0.239}}, "alignment_as_calculated": "of type I, with both carriers in the second layer, though its smaller barrier is near enough to zero for the method's error to change the type", "fields_along_0001_in_the_superlattices_layers_MV_per_cm": [7.4, -5.7], "first_layer": {"material": "AlN", "cell": "four atoms", "unstrained_a_by_Vegards_law_A": 3.102, "mean_strain_in_plane_percent": 2.58, "strain_along_growth_axis_percent": -1.56, "mean_tensile_stress_in_plane_GPa": 11.5, "mean_bond_lengths_A": {"Al–N": 1.913}, "band_gap_eV": {"HSE06": 5.08, "HSE06 with spin–orbit coupling": 5.08}, "HSE06_valleys_above_conduction_edge_eV": {"Γ": [0.0], "U": [1.04, 1.04, 1.04], "K": [1.26], "M": [1.55, 1.55, 1.55]}, "r2SCAN_splitting_of_top_two_valence_bands_eV": 0.531, "structure_before_relaxing": {"cell_A": [[3.182, 0.0, 0.0], [-1.591, 2.756, 0.0], [0.0, 0.0, 4.895]], "symbols": ["Al", "N", "Al", "N"], "positions_A": [[0.0, 1.837, 1.224], [0.0, 1.837, 3.059], [1.591, 0.919, 3.671], [1.591, 0.919, 0.612]]}, "structure_after_relaxing": {"cell_A": [[3.182, 0.0, 0.0], [-1.591, 2.756, 0.0], [0.0, 0.0, 4.892]], "symbols": ["Al", "N", "Al", "N"], "positions_A": [[0.0, 1.837, 1.189], [-0.0, 1.837, 3.092], [1.591, 0.919, 3.635], [1.591, 0.919, 0.646]]}}, "second_layer": {"material": "In0.25Al0.625Ga0.125N", "cell": "one special quasirandom structure of 32 atoms, and 12 random cells of 256 for its edges", "unstrained_a_by_Vegards_law_A": 3.222, "mean_strain_in_plane_percent": -1.24, "strain_along_growth_axis_percent": 1.15, "mean_tensile_stress_in_plane_GPa": -4.6, "mean_bond_lengths_A": {"Al–N": 1.905, "Ga–N": 1.951, "In–N": 2.096}, "band_gap_eV": {"HSE06": 3.384, "HSE06 with spin–orbit coupling": 3.385}, "standard_errors_of_the_random_cells_mean_eV": {"valence_edge": 0.013, "conduction_edge": 0.004, "gap": 0.016}, "small_cells_HSE06_valleys_above_its_own_conduction_edge_eV": {"Γ": [0.0], "U": [1.9, 1.97, 1.91], "K": [2.38], "M": [2.84, 2.82, 2.78]}, "small_cells_r2SCAN_splitting_of_top_two_valence_bands_by_strain_and_its_low_symmetry_eV": 0.14, "small_cells_own_highest_level_above_the_valence_edge_eV": 0.1, "structure_before_relaxing": {"cell_A": [[6.364, 0.0, 0.0], [-3.182, 5.511, 0.0], [0.0, 0.0, 10.442]], "symbols": ["In", "N", "Al", "N", "Al", "N", "Al", "N", "Al", "N", "In", "N", "Ga", "N", "Al", "N", "In", "N", "Al", "N", "Al", "N", "Al", "N", "Al", "N", "Ga", "N", "In", "N", "Al", "N"], "positions_A": [[0.0, 1.837, 1.305], [0.0, 1.837, 3.263], [1.591, 0.919, 3.916], [1.591, 0.919, 0.653], [0.0, 1.837, 6.526], [0.0, 1.837, 8.484], [1.591, 0.919, 9.137], [1.591, 0.919, 5.874], [-1.591, 4.593, 1.305], [-1.591, 4.593, 3.263], [0.0, 3.674, 3.916], [0.0, 3.674, 0.653], [-1.591, 4.593, 6.526], [-1.591, 4.593, 8.484], [0.0, 3.674, 9.137], [0.0, 3.674, 5.874], [3.182, 1.837, 1.305], [3.182, 1.837, 3.263], [4.773, 0.919, 3.916], [4.773, 0.919, 0.653], [3.182, 1.837, 6.526], [3.182, 1.837, 8.484], [4.773, 0.919, 9.137], [4.773, 0.919, 5.874], [1.591, 4.593, 1.305], [1.591, 4.593, 3.263], [3.182, 3.674, 3.916], [3.182, 3.674, 0.653], [1.591, 4.593, 6.526], [1.591, 4.593, 8.484], [3.182, 3.674, 9.137], [3.182, 3.674, 5.874]]}, "structure_after_relaxing": {"cell_A": [[6.364, 0.0, 0.0], [-3.182, 5.511, 0.0], [0.0, 0.0, 10.483]], "symbols": ["In", "N", "Al", "N", "Al", "N", "Al", "N", "Al", "N", "In", "N", "Ga", "N", "Al", "N", "In", "N", "Al", "N", "Al", "N", "Al", "N", "Al", "N", "Ga", "N", "In", "N", "Al", "N"], "positions_A": [[0.012, 1.807, 1.306], [0.01, 1.697, 3.424], [1.58, 0.903, 4.015], [1.602, 0.777, 0.45], [-0.013, 1.819, 6.591], [-0.009, 1.831, 8.522], [1.593, 0.907, 9.081], [1.589, 0.941, 5.948], [-1.606, 4.619, 1.224], [-1.682, 4.728, 3.145], [-0.011, 3.719, 3.932], [-0.009, 3.803, 0.622], [-1.605, 4.581, 6.613], [-1.605, 4.574, 8.565], [-0.017, 3.672, 9.186], [-0.094, 3.58, 6.035], [3.168, 1.82, 1.341], [3.174, 1.791, 3.473], [4.786, 0.921, 3.985], [4.76, 0.797, 0.498], [3.199, 1.839, 6.534], [3.185, 1.847, 8.481], [4.763, 0.917, 9.135], [4.78, 1.04, 5.882], [1.604, 4.616, 1.216], [1.686, 4.715, 3.162], [3.198, 3.713, 3.898], [3.189, 3.791, 0.6], [1.621, 4.588, 6.622], [1.59, 4.573, 8.721], [3.189, 3.668, 9.189], [3.286, 3.59, 5.848]]}}, "superlattice_before_relaxing": {"cell_A": [[6.364, 0.0, 0.0], [-3.182, 5.511, 0.0], [0.0, 0.0, 30.402]], "symbols": ["Al", "N", "Al", "N", "Al", "N", "Al", "N", "Al", "N", "Al", "N", "Al", "N", "Al", "N", "Al", "N", "Al", "N", "Al", "N", "Al", "N", "Al", "N", "Al", "N", "Al", "N", "Al", "N", "Al", "N", "Al", "N", "Al", "N", "Al", "N", "Al", "N", "Al", "N", "Al", "N", "Al", "N", "In", "N", "Al", "N", "Al", "N", "Al", "N", "Al", "N", "In", "N", "Ga", "N", "Al", "N", "In", "N", "Al", "N", "Al", "N", "Al", "N", "Al", "N", "Ga", "N", "In", "N", "Al", "N", "In", "N", "Al", "N", "Al", "N", "In", "N", "In", "N", "Al", "N", "Al", "N", "Ga", "N"], "positions_A": [[0.0, 1.837, 1.189], [0.0, 1.837, 3.092], [1.591, 0.919, 3.635], [1.591, 0.919, 0.646], [0.0, 1.837, 6.081], [0.0, 1.837, 7.984], [1.591, 0.919, 8.528], [1.591, 0.919, 5.538], [0.0, 1.837, 10.974], [0.0, 1.837, 12.877], [1.591, 0.919, 13.42], [1.591, 0.919, 10.431], [-1.591, 4.593, 1.189], [-1.591, 4.593, 3.092], [0.0, 3.674, 3.635], [0.0, 3.674, 0.646], [-1.591, 4.593, 6.081], [-1.591, 4.593, 7.984], [0.0, 3.674, 8.528], [0.0, 3.674, 5.538], [-1.591, 4.593, 10.974], [-1.591, 4.593, 12.877], [0.0, 3.674, 13.42], [0.0, 3.674, 10.431], [3.182, 1.837, 1.189], [3.182, 1.837, 3.092], [4.773, 0.919, 3.635], [4.773, 0.919, 0.646], [3.182, 1.837, 6.081], [3.182, 1.837, 7.984], [4.773, 0.919, 8.528], [4.773, 0.919, 5.538], [3.182, 1.837, 10.974], [3.182, 1.837, 12.877], [4.773, 0.919, 13.42], [4.773, 0.919, 10.431], [1.591, 4.593, 1.189], [1.591, 4.593, 3.092], [3.182, 3.674, 3.635], [3.182, 3.674, 0.646], [1.591, 4.593, 6.081], [1.591, 4.593, 7.984], [3.182, 3.674, 8.528], [3.182, 3.674, 5.538], [1.591, 4.593, 10.974], [1.591, 4.593, 12.877], [3.182, 3.674, 13.42], [3.182, 3.674, 10.431], [0.012, 1.807, 15.983], [0.01, 1.697, 18.101], [1.58, 0.903, 18.692], [1.602, 0.777, 15.127], [-0.013, 1.819, 21.269], [-0.009, 1.831, 23.2], [1.593, 0.907, 23.758], [1.589, 0.941, 20.626], [-1.606, 4.619, 15.901], [-1.682, 4.728, 17.822], [-0.011, 3.719, 18.609], [-0.009, 3.803, 15.3], [-1.605, 4.581, 21.29], [-1.605, 4.574, 23.242], [-0.017, 3.672, 23.863], [-0.094, 3.58, 20.712], [3.168, 1.82, 16.018], [3.174, 1.791, 18.15], [4.786, 0.921, 18.662], [4.76, 0.797, 15.175], [3.199, 1.839, 21.211], [3.185, 1.847, 23.159], [4.763, 0.917, 23.812], [4.78, 1.04, 20.559], [1.604, 4.616, 15.894], [1.686, 4.715, 17.839], [3.198, 3.713, 18.575], [3.189, 3.791, 15.277], [1.621, 4.588, 21.3], [1.59, 4.573, 23.398], [3.189, 3.668, 23.866], [3.286, 3.59, 20.526], [0.012, 1.807, 26.466], [0.01, 1.697, 28.584], [1.58, 0.903, 29.175], [1.602, 0.777, 25.61], [-1.606, 4.619, 26.384], [-1.682, 4.728, 28.305], [-0.011, 3.719, 29.092], [-0.009, 3.803, 25.782], [3.168, 1.82, 26.501], [3.174, 1.791, 28.633], [4.786, 0.921, 29.145], [4.76, 0.797, 25.658], [1.604, 4.616, 26.377], [1.686, 4.715, 28.322], [3.198, 3.713, 29.058], [3.189, 3.791, 25.76]]}, "superlattice_after_relaxing": {"cell_A": [[6.364, 0.0, 0.0], [-3.182, 5.511, 0.0], [0.0, 0.0, 30.402]], "symbols": ["Al", "N", "Al", "N", "Al", "N", "Al", "N", "Al", "N", "Al", "N", "Al", "N", "Al", "N", "Al", "N", "Al", "N", "Al", "N", "Al", "N", "Al", "N", "Al", "N", "Al", "N", "Al", "N", "Al", "N", "Al", "N", "Al", "N", "Al", "N", "Al", "N", "Al", "N", "Al", "N", "Al", "N", "In", "N", "Al", "N", "Al", "N", "Al", "N", "Al", "N", "In", "N", "Ga", "N", "Al", "N", "In", "N", "Al", "N", "Al", "N", "Al", "N", "Al", "N", "Ga", "N", "In", "N", "Al", "N", "In", "N", "Al", "N", "Al", "N", "In", "N", "In", "N", "Al", "N", "Al", "N", "Ga", "N"], "positions_A": [[-0.002, 1.812, 1.194], [-0.001, 1.821, 3.083], [1.593, 0.92, 3.644], [1.588, 0.892, 0.608], [0.0, 1.836, 6.082], [0.001, 1.835, 7.968], [1.591, 0.918, 8.53], [1.595, 0.92, 5.527], [0.0, 1.848, 10.977], [0.0, 1.856, 12.87], [1.596, 0.904, 13.373], [1.59, 0.92, 10.42], [-1.602, 4.595, 1.233], [-1.602, 4.594, 3.108], [-0.0, 3.667, 3.63], [-0.001, 3.678, 0.778], [-1.589, 4.592, 6.079], [-1.589, 4.594, 7.966], [0.001, 3.673, 8.519], [0.0, 3.67, 5.522], [-1.589, 4.585, 10.957], [-1.588, 4.579, 12.835], [0.002, 3.699, 13.44], [0.001, 3.674, 10.399], [3.182, 1.83, 1.149], [3.182, 1.836, 3.055], [4.771, 0.92, 3.645], [4.774, 0.892, 0.602], [3.182, 1.834, 6.092], [3.182, 1.834, 7.974], [4.775, 0.918, 8.529], [4.77, 0.92, 5.528], [3.184, 1.847, 10.968], [3.185, 1.853, 12.857], [4.771, 0.903, 13.381], [4.776, 0.92, 10.418], [1.601, 4.596, 1.232], [1.602, 4.595, 3.107], [3.182, 3.666, 3.653], [3.181, 3.693, 0.621], [1.59, 4.592, 6.079], [1.591, 4.594, 7.966], [3.183, 3.675, 8.518], [3.182, 3.667, 5.534], [1.591, 4.586, 10.957], [1.591, 4.581, 12.836], [3.183, 3.693, 13.422], [3.183, 3.676, 10.399], [0.005, 1.812, 16.009], [0.009, 1.691, 18.137], [1.581, 0.9, 18.709], [1.601, 0.773, 15.216], [-0.012, 1.819, 21.276], [-0.009, 1.832, 23.209], [1.592, 0.909, 23.752], [1.589, 0.941, 20.648], [-1.605, 4.615, 15.949], [-1.684, 4.718, 17.87], [-0.012, 3.71, 18.629], [0.004, 3.817, 15.364], [-1.605, 4.583, 21.296], [-1.606, 4.578, 23.25], [-0.02, 3.674, 23.845], [-0.095, 3.578, 20.739], [3.179, 1.826, 16.035], [3.176, 1.786, 18.181], [4.786, 0.921, 18.69], [4.766, 0.772, 15.229], [3.197, 1.837, 21.221], [3.182, 1.848, 23.168], [4.761, 0.92, 23.797], [4.779, 1.043, 20.589], [1.61, 4.613, 15.962], [1.689, 4.71, 17.901], [3.201, 3.702, 18.604], [3.182, 3.805, 15.327], [1.62, 4.588, 21.297], [1.589, 4.575, 23.402], [3.188, 3.67, 23.849], [3.288, 3.586, 20.556], [0.005, 1.816, 26.435], [0.001, 1.709, 28.568], [1.578, 0.904, 29.109], [1.601, 0.785, 25.61], [-1.609, 4.62, 26.354], [-1.688, 4.723, 28.277], [0.0, 3.737, 29.044], [-0.013, 3.808, 25.767], [3.169, 1.833, 26.476], [3.179, 1.807, 28.624], [4.784, 0.901, 29.097], [4.756, 0.806, 25.645], [1.602, 4.619, 26.329], [1.686, 4.718, 28.265], [3.18, 3.735, 29.034], [3.188, 3.796, 25.742]]}, "run_times": ["r²SCAN+rVV10 relaxation of the 32-atom cell in our DFT code (32 atoms): 21 s on 16 vCPUs (Intel Xeon).", "HSE06 levels of the 32-atom cell in our DFT code (32 atoms): 28 s on 16 vCPUs (Intel Xeon).", "r²SCAN+rVV10 relaxation of a random cell of 256 atoms in our DFT code, 12 runs (256 atoms): 125 to 419 s each on 32 vCPUs (AMD EPYC, Intel Xeon).", "HSE06 levels of a random cell of 256 atoms in our DFT code, 6 runs (256 atoms): 114 to 292 s each on 32 vCPUs (AMD EPYC, Intel Xeon).", "HSE06 levels of a random cell of 256 atoms in our DFT code, 6 runs (256 atoms): 14 to 18 s each on one H100."]}